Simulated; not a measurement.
{"formula": "La2Ni4PtGe3", "space_group": "P-4m2", "property": "plasma frequency and Fermi velocity", "method": {"name": "r²SCAN", "program": "The DFT code and BoltzTraP2 26.3.1", "known_error": "In our tests on 28 metals, its plasma frequencies missed the measured ones by 13% in the median and were mostly too high, most of all in the magnets Fe and FeSn, at 1.7 and 2.6 times the measured."}, "notes": ["BoltzTraP2 interpolated the bands from 312 irreducible k-points. The sums over the Fermi surface are at 300 K, without spin–orbit coupling. The plasma frequency is Drude's, unscreened. All electrons are taken to have one mean free path λ, which isn't calculated. Correlations that make electrons heavier are left out."], "structure": {"cell": {"a": 4.187, "c": 9.803}, "sites": [["La", "2g", 0, 0.5, 0.2517], ["Ni", "1a", 0, 0, 0], ["Ni", "1b", 0.5, 0.5, 0], ["Ni", "2g", 0, 0.5, 0.6381], ["Pt", "1c", 0.5, 0.5, 0.5], ["Ge", "1d", 0, 0, 0.5], ["Ge", "2g", 0, 0.5, 0.8809]], "relaxed_in": "r²SCAN", "starting_structure": "a calculated one from the Alexandria database"}, "values": {"plasma_frequency_eV": 4.0, "rms_fermi_velocity_1e5_m_per_s": 3.91, "resistivity_times_mean_free_path_1e-16_ohm_m2": 12.8, "lowest_plasma_frequency_eV": 2.17, "highest_plasma_frequency_eV": 4.66, "resistivity_times_mean_free_path_along_best_axis_1e-16_ohm_m2": 9.56, "resistivity_times_mean_free_path_along_worst_axis_1e-16_ohm_m2": 39.8}, "ground_state": {"method": "r²SCAN", "program": "dft", "energy_above_hull_meV_per_atom": 60, "magnetic_order": "none"}, "notes_on_the_results": {"notes": ["The plasma frequency is 4.66 eV in the ab plane and 2.17 along c, with a root mean square of 4.00. On their own k-mesh, these sums have 0.69 states per eV and atom at the Fermi level.", "The resistivity times λ is 9.56 × 10⁻¹⁶ Ω m² in the ab plane and 39.8 along c, with a harmonic mean of 12.8."]}, "run_times": {"this_property": ["r²SCAN single point with band energies (10 atoms, 256 k-points, bands at 56 k-points): 25 s on 4 vCPUs (AMD EPYC).", "r²SCAN single point with band energies, 4 runs (10 atoms, 256 k-points): from 13 s (bands at 126 k-points) to 32 s (bands at 320 k-points) on 16 vCPUs (AMD EPYC), summing to 95 s.", "BoltzTraP2, band interpolation and Boltzmann transport, 3 runs (10 atoms, 8 bands): from 3 s (56 irreducible k-points) to 6 s (312 irreducible k-points) on 4 vCPUs, summing to 13 s.", "Together these used 28 vCPU-minutes."]}}